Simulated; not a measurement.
{"film": "amorphous InGaZnO₄ of low density (5.24 g/cm³)", "defect": "an oxygen vacancy", "method": "Plane-wave PAW DFT in VASP 6.6.1, with the potentials In_d, Ga_d_GW, Zn, O and H, at 450 eV, in a periodic amorphous cell of about 72 metal atoms, made self-consistent at the one k-point (¼, ¼, ¼). Each run begins with a rough one in PBEsol, which in a charged cell gives a BRMIX warning, as it starts from neutral atoms. Every run is a single point at a structure that r²SCAN relaxed in our DFT code, in a cell that a learned potential had quenched. A defect's structure is a minimum from a search about one site. It needn't be the lowest there, nor its charge the stable one. The cell has one defect for about 100 O, and a uniform background cancels any charge. Its O are matched to the perfect film's by the least movement, which also names any vacant site, and a distance from the defect is from the nearest of that site and its H. r²SCAN and LAK are meta-GGAs, and HSE06 is a screened hybrid. A shift is a core electron's binding energy, as XPS sees it, less its element's mean in the perfect cell. An initial-state shift has no hole, and is that of the depth of r²SCAN's 1s level, for the metals too. A shift with the hole comes from the cost in total energy of taking an electron from one atom's O 1s, In 3d, Ga 2p or Zn 2p shell and out of the cell, while the valence electrons relax, without spin, and the atoms and the other core electrons are held. That cost less the 1s level's depth is set against its mean over eight O, or two atoms of that metal, drawn at random from the perfect cell, and the difference is added to the initial-state shift. A defect's cell is aligned with the perfect one on the levels of the half of the atoms that lie furthest from the defect. The atoms described are any hydroxyl's O, the nearest metal to any H on metal and, where electrons are trapped, the nearby metal or pair of metals whose spheres gain most s electrons in r²SCAN. Beside an H, those must also match the metals that hold the electrons in our DFT code. If that leaves no O or no metal, the most changed one is added, which is that within 4 Å whose 1s level the defect moves most, up or down. In, Ga and Zn count as bonded to O within 2.65, 2.35 and 2.5 Å, and to H within 2.45, 2.2 and 2.25, and H to O within 1.3.", "film's_making": "The film is modelled by 8 cubic, periodic and stoichiometric cells of 168 atoms, with no surface and no hydrogen of their own. A learned potential cooled each from a melt, at 10 K/ps from 1,900 to 700 K, in a swollen box that it then released, which left it less dense, with wider voids. r²SCAN relaxed the cells to zero pressure, though a cube keeps a shear stress of about 1 GPa, and aged them: it put a vacancy (neutral, and +2) or a proton at each O, or a hydride beside each metal atom, relaxed, undid that and relaxed again, and kept any form that was over 0.04 eV lower with no O–O or metal–metal bond. A wider search can still find lower ones. A sputtered or ALD film isn't made so, and its structure may differ.", "known_errors": "An initial-state shift can have the wrong sign beside a defect: in our first 450 or so defects, r²SCAN's hole added 0.4 to 1.0 eV at a hydroxyl, and took 0.3 to 1.0 eV from a metal with trapped electrons, 0.2 ± 0.1 from a hydride's metal and 0.1 ± 0.2 from an O beside a vacancy. Beside a charged defect that was alone, with no free carriers, the shifts would be roughly 0.2 eV higher for each positive charge and lower for each negative one, which can be 100% of them, and that isn't added. The few drawn atoms leave the zero of the shifts with a hole unsure by about 0.04 eV, or 8% of a shift of 0.5 eV. In five defects' cells, a cutoff of 600 eV or four k-points moved r²SCAN's shifts by at most 0.01 eV, or 2% of their mean size. Between gases, such shifts were within about 5% of those of PySCF with all electrons, though each metal had only two or three gases. No larger cell was tried, and no second code has repeated a film.", "lab_check": "Against hydroxyls' measured O 1s shifts in eight crystalline hydroxides and oxyhydroxides, r²SCAN's were 14% (0.16 eV) off on average, mostly too small, which passes our bar of 25%. LAK's and HSE06's were 12% off. In amorphous InGaZnO₄, ZnGa₂O₄ and ZnAl₂O₄, seven separations of O 1s from a metal's line, less the same in that metal's own oxide, were 92% (0.23 eV) off in r²SCAN, which misses that bar, though the sources themselves scatter by 0.1 to 0.3 eV. The shifts of metal–metal bonds in GaSe and InSe had the right sign and were 33% too small, but are too few for a test. No shift at a vacancy or a hydride was checked.", "series": "XPS shifts: oxygen vacancies in amorphous InGaZnO₄ of low density (5.24 g/cm³)", "cell": {"name": "cell 2, site 101, from a later search", "atoms_with_no_defect": "In24 Ga24 Zn24 O96", "side_Å": 13.11, "film's_density_g/cm³": 5.24}, "charge": "+2", "metals_about_the_vacant_site_in_the_perfect_film": "InGaZn", "atoms_within_4_Å_of_the_defect_or_described_below,_by_their_numbers_in_this_cell,_xyz_in_Å": "the vacant site: 0.00 0.00 0.00; O 109: 0.20 1.81 1.11; Ga 32: 1.81 0.99 1.13; O 75: -2.11 0.54 -1.04; In 9: -1.84 1.29 1.00; Zn 71: -0.76 -2.27 -1.11; Ga 29: -1.09 0.55 -2.56; O 120: 1.96 -0.65 1.98; O 90: -0.80 -0.17 2.82; O 79: -0.42 -1.19 -2.67; O 157: 2.73 1.13 -0.42; O 100: 0.64 -3.07 -0.14; O 161: 0.38 1.65 -2.77; Zn 66: 2.21 1.01 -2.29; Zn 56: 1.78 -2.55 1.26; O 150: -3.12 -0.37 1.25; Ga 25: 0.72 -1.09 3.31; Ga 47: -3.43 -0.83 -0.66; O 155: -2.58 -2.50 -0.65; Zn 67: -2.26 -1.41 2.76; O 139: -1.86 3.34 0.39; O 162: 2.78 -0.86 -2.54", "atoms": [{"line": "O 1s of atom 109", "is": "the most changed O within 4 Å", "neighbours_(and_how_many_O_each_metal_has)": "Ga at 1.81 Å (4 O), In at 2.06 Å (5 O), In at 2.11 Å (6 O)", "from_the_defect_Å": 2.13, "in_the_perfect_film": "Ga at 1.91 Å (5 O), In at 2.03 Å (5 O), In at 2.15 Å (7 O), In at 2.51 Å (6 O)", "moved_from_there_Å": 0.71, "initial-state_shift_in_r²SCAN_eV": 0.57, "of_which_the_change_from_the_perfect_film_eV": 0.47, "shift_with_the_hole_eV": {"r²SCAN": 0.63, "LAK": 0.64, "HSE06": 0.68}}, {"line": "Zn 2p of atom 71", "is": "the most changed metal within 4 Å", "neighbours": "O at 1.88, 1.89 and 1.93 Å; nearest metal Ga at 3.07 Å", "from_the_defect_Å": 2.64, "in_the_perfect_film": "O at 1.93, 1.97, 2.01 and 2.04 Å; nearest metal Ga at 2.98 Å", "moved_from_there_Å": 0.69, "initial-state_shift_in_r²SCAN_eV": 0.88, "of_which_the_change_from_the_perfect_film_eV": 1.05, "shift_with_the_hole_eV": {"r²SCAN": 0.87, "LAK": 0.87, "HSE06": 0.91}}], "other_atoms_within_4_Å": {"columns": "the atom (and its neighbours), its distance from the defect in Å, its initial-state shift in r²SCAN, and the change in that from the perfect film, in eV", "rows": ["Ga 32 (4 O, was 5 O) 2.35 0.16 0.25", "O 75 (InGa2, was InGa2Zn) 2.42 0.60 0.30", "In 9 (6 O, was 7 O) 2.47 0.28 0.45", "Ga 29 (4 O) 2.83 0.54 0.16", "O 120 (Ga2Zn, was InGa2Zn) 2.86 0.89 0.18", "O 90 (In2GaZn) 2.93 0.38 0.40", "O 79 (InGaZn2) 2.95 0.54 0.36", "O 157 (GaZn2) 2.98 0.04 0.13", "O 100 (GaZn2) 3.14 0.37 0.30", "O 161 (Ga2Zn) 3.24 0.78 0.12", "Zn 66 (4 O) 3.34 -0.12 0.01", "Zn 56 (4 O) 3.35 0.34 0.07", "O 150 (In2GaZn) 3.38 0.16 0.20", "Ga 25 (4 O) 3.56 0.22 0.12", "Ga 47 (5 O) 3.59 0.00 0.12", "O 155 (GaZn2) 3.65 0.26 0.31", "Zn 67 (4 O) 3.84 0.37 0.15", "O 139 (In2GaZn) 3.84 0.39 0.18", "O 162 (In2Zn) 3.86 -0.20 -0.03"]}, "initial-state_shifts_in_r²SCAN_of_the_cell's_95_O": {"mean_change_from_the_perfect_film_of_the_12_within_4_Å_eV": 0.24, "greatest_eV": {"here": 1.02, "at_the_same_sites_in_the_perfect_film": 0.97}, "number_over_+0.8_eV": {"here": 3, "at_the_same_sites_in_the_perfect_film": 1}}, "rough_addition_to_the_shifts_beside_the_defect_if_it_were_alone,_with_no_background_or_free_carriers,_as_a_point_charge_in_the_film's_calculated_static_permittivity_eV": 0.51, "mean_seconds_for_one_hole_on_16_vCPUs,_with_the_last_two_starting_from_r²SCAN's_orbitals": {"the start in PBEsol": 262, "r²SCAN": 447, "LAK": 542, "HSE06": 3112}, "run_times": ["r²SCAN ground state, with core levels and field gradients, in VASP, 2 runs (167 to 168 atoms): 534 to 1,088 s each on 16 vCPUs (AMD EPYC, Intel Xeon).", "single points with a core hole in r²SCAN, then LAK, then HSE06, in VASP, 2 runs (167 atoms): 3,047 to 5,683 s each on 16 vCPUs (AMD EPYC, Intel Xeon).", "LAK ground state, with core levels and field gradients, in VASP (167 atoms): 621 s on 16 vCPUs (Intel Xeon).", "HSE06 ground state, with core levels and field gradients, in VASP (167 atoms): 3,972 s on 16 vCPUs (AMD EPYC)."]}